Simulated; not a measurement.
{"formula": "MgNiBi", "space_group": "F-43m", "property": "phonon-limited electrical resistivity", "method": {"name": "Harmonic phonons and their coupling to the electrons by linear response in r²SCAN, without spin–orbit coupling, and then the Boltzmann equation, whose result our own script scales to the converged plasma energy", "program": "dft", "known_error": "In our tests it gave 0.35 to 1.6 times the measured resistivities of 37 compounds, and typically 0.85 times."}, "notes": ["The mesh of phonons stands for a supercell 13 Å wide. The electrons' smearing of 0.4 eV, with which the phonons were calculated, can hide a weak charge-density wave. For the sums over the Fermi surface, the phonons and their coupling were interpolated onto a much denser mesh.", "The wire is a square one along an edge of the cubic cell, whose walls scatter every electron diffusely. Wires in other directions may differ: in our two tests on cubic metals, they gave up to 7% more in NiAl, and about twice as much in ReO₃.", "Spin–orbit coupling is left out, which may matter with Bi.", "In our tests on 20 superconductors, λ in r²SCAN was typically 1.5 times the value inferred from experiment."], "caution": "Some of these results are doubtful; see the notes after them.", "values": {"resistivity_300K_microohm_cm": 9.9, "resistivity_rise_300K_percent_per_K": 0.36, "resistivity_77K_microohm_cm": 1.7, "resistivity_of_8nm_wire_along_best_of_three_axes_300K_microohm_cm": 23, "current_weighted_mean_free_path_300K_nm": 12, "drude_lifetime_300K_fs": 15, "electronic_thermal_conductivity_by_wiedemann_franz_300K_W_per_m_K": 74, "plasma_energy_eV": 5.7, "root_mean_square_fermi_speed_1e6_m_per_s": 0.72, "states_of_both_spins_at_fermi_level_per_eV_per_atom": 0.47, "electron_phonon_coupling_lambda": 0.29, "transport_electron_phonon_coupling": 0.28, "phonon_energy_below_which_half_of_the_transport_coupling_lies_meV": 17, "phonon_energy_below_which_half_of_the_resistivity_at_77K_lies_meV": 12}, "structure": {"cell": {"a": 6.2}, "sites": [["Mg", "4a", 0, 0, 0], ["Ni", "4c", 0.25, 0.25, 0.25], ["Bi", "4b", 0.5, 0.5, 0.5]], "relaxed_in": "r²SCAN", "starting_structure": "a calculated one from the Materials Project"}, "ground_state": {"method": "r²SCAN", "program": "dft", "energy_above_hull_meV_per_atom": 0, "magnetic_order": "none"}, "notes_on_the_results": {"notes": ["In μΩ cm, the resistivity is 1207 times the transport coupling, λ_tr, over the square of the plasma energy in eV, times 0.96 for how fully 300 K excites the phonons, and times 1.00 for the rest: the current favours the states that scatter least, and the bands change within kT of the Fermi level. The rise with temperature and the value at 77 K are by Ziman's formula, which at 77 K lay 10 to 80% above the full Boltzmann equation in our tests.", "The mean free path isn't scaled to the converged plasma energy, and its convergence with the mesh for the Fermi surface wasn't checked. With an eighth of the points on the mesh for the Fermi surface, the resistivity comes out 4% lower, and the wire's differs by 1%. The full mesh's density of states is within 3% of the converged one. The phonons' own mesh wasn't refined. The phonons were calculated directly at none of the wavevectors that would double the primitive cell, so an instability there could be missed."]}, "run_times": {"this_property": ["r²SCAN single point (3 atoms, 6×6×6 k-mesh): 7 s on 4 vCPUs (Intel Xeon).", "r²SCAN relaxation, 2 runs (3 atoms): 10 s (9×9×9 k-mesh, 4 steps) and 17 s (15×15×15 k-mesh, 3 steps) on 4 vCPUs (Intel Xeon).", "r²SCAN DFPT electron–phonon coupling with its ground state, Boltzmann resistivity and Eliashberg equations (3 atoms, 9×9×9 k-mesh, 3×3×3 q-mesh, 22×22×22 fine k- and q-mesh): 2.1 min on 16 vCPUs (AMD EPYC).", "Together these used 35 vCPU-minutes."]}}